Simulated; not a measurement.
{"formula": "YZrMn17", "space_group": "P1", "property": "orbital make-up of the electronic states", "method": {"name": "r²SCAN, with Löwdin's projections of the states", "program": "our DFT code", "known_error": "In our tests on 61 crystals, our DFT code and VASP agreed within 0.05 eV on a centre and 1 point on a share nine times in ten, but another choice of orbitals often changes a share by 10 to 60% of itself, and typically moves a centre by 0.1 eV, or by 0.3 for an early metal's d and 0.7 for a metal's p."}, "notes": ["Our DFT code projects the states on free atoms' orbitals, made orthogonal by Löwdin's method, and our own script averages over energy, so counts and shares are approximate.", "A shell's centre is the mean energy of the middle 80% of its filled states, over all its element's atoms, and its marks are the means around their 10% and 90% points. Its count includes its share of the bonds, so a formally empty shell has one too.", "Energies are from the Fermi level, and states are counted down to −12 eV, or −17 for Y 4d and Zr 4d. A shell may have gaps between its marks, so its centre is a mean and needn't be a level. Weight in a distant band can pull a mark far out, and the centre too.", "Densities of states are of both spins, and are converged to about 5%, except beside narrow peaks and in dips. Those at the Fermi level are averaged over about 0.1 eV, so beside a steep edge they take in its tail.", "The rest of the states lies in shells that aren't named, such as most elements' outer s, or in no orbital, as between the atoms. Most metals' empty p shells aren't projected on, so their neighbours' counts and shares take in part of that weight.", "The d shell of Y is wide enough to take in part of the neighbours' states, so its weight in the filled states and at the Fermi level can be too high.", "The remaining notes are on the crystal's structure and ground state.", "r²SCAN can give a metal moments that are too large, or that the real one lacks, and can choose the wrong order.", "r²SCAN's large moments on Mn made several metals' volumes over 5% too large in our tests."], "caution": "The crystal's structure or ground state is in some doubt; see the notes after the results.", "structure": {"cell": {"a": 6.702, "b": 6.771, "c": 6.794, "alpha": 82.1, "beta": 82.6, "gamma": 83.23}, "sites": [["Y", "1a", 0, 0, 0], ["Zr", "1a", 0.6759, 0.6584, 0.6818], ["Mn", "1a", 0.0489, 0.6455, 0.3342], ["Mn", "1a", 0.0595, 0.3493, 0.6256], ["Mn", "1a", 0.1926, 0.6948, 0.687], ["Mn", "1a", 0.2428, 0.2339, 0.2562], ["Mn", "1a", 0.328, 0.3402, 0.8558], ["Mn", "1a", 0.3363, 0.8449, 0.3399], ["Mn", "1a", 0.352, 0.6275, 0.0408], ["Mn", "1a", 0.3584, 0.0403, 0.6408], ["Mn", "1a", 0.4305, 0.4479, 0.4439], ["Mn", "1a", 0.494, 0.9774, 0.9983], ["Mn", "1a", 0.64, 0.0414, 0.3484], ["Mn", "1a", 0.6405, 0.3316, 0.0496], ["Mn", "1a", 0.6773, 0.213, 0.6888], ["Mn", "1a", 0.6888, 0.6798, 0.2171], ["Mn", "1a", 0.8444, 0.3375, 0.3495], ["Mn", "1a", 0.9775, 0.9814, 0.5206], ["Mn", "1a", 0.9859, 0.4944, 0.9924]], "relaxed_in": "r²SCAN", "starting_structure": "a calculated one from the Alexandria database"}, "values": {"filled_shells": {"Y 4d": {"electrons_per_atom": 2.4, "centre_eV": -2.11, "lower_mark_eV": -4.7, "upper_mark_eV": -0.4}, "Zr 4d": {"electrons_per_atom": 3.2, "centre_eV": -1.75, "lower_mark_eV": -4.3, "upper_mark_eV": -0.3}, "Mn 3d": {"electrons_per_atom": 5.6, "centre_eV": -3.27, "lower_mark_eV": -4.5, "upper_mark_eV": -1.2}}, "states_at_the_fermi_level_per_eV_per_atom": 0.55, "mean_states_per_eV_per_atom_in_ranges_from_the_fermi_level": {"−1.5 to 0 eV": 0.73, "−0.3 to 0 eV": 0.59, "0 to 0.3 eV": 0.7, "0 to 1.5 eV": 1.23}, "shares_at_the_fermi_level_percent": {"Mn 3d": 67, "Zr 4d": 9, "Y 4d": 6, "the rest": 18}, "states_at_the_fermi_level_per_eV_per_atom_of_its_element": {"Y 4d": 0.63, "Zr 4d": 0.91, "Mn 3d": 0.41}}, "ground_state": {"method": "r²SCAN", "program": "our DFT code", "energy_above_hull_meV_per_atom": 54, "magnetic_order": "antiferromagnetic"}, "notes_on_the_results": {"notes": ["Within 1.5 eV of the Fermi level the density of states, per eV and atom and averaged over about 0.1 eV, is highest (1.51) at +0.60 eV. Within 1.5 eV of the Fermi level it is lowest (0.54) at −0.05 eV.", "The remaining notes are on the crystal's structure and ground state.", "The crystal's relaxation began in space group R3m with 19 atoms in the primitive cell, and didn't keep that symmetry.", "A non-collinear magnetic order, of which none was calculated, is likely to be lower."]}, "run_times": {"this_property": ["Our DFT code, r²SCAN single point with density of states (38 atoms, 108 k-points, 500-point k-mesh for the density of states, spin-polarised): 24 min on 16 vCPUs (AMD EPYC)."]}}